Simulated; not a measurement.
{"material": "amorphous SiO₂/largely crystalline HfO₂ with an oxide layer of 50% Al and 50% Dy", "family": "dipole layers between amorphous silica and largely crystalline hafnia", "design": {"dopant": "Al", "codopant": "Dy", "share": 50}, "added_cations_1e14_per_cm2": {"Al": 3.63, "Dy": 3.63}, "method": "Learned potentials made this structure. NEP89 quenched the two films, and PET-MAD relaxed them, and then, with every mass set to 25 u, melted the middle of the stack at 5000 K, held it at 3200 K for 4.5 ps, cooled it to 1400 K in 9 ps and then to 100 K, and relaxed it. r²SCAN in our DFT code at 500 eV (PAW, Γ point, dipole correction) then relaxed it for up to 12 steps, towards 0.12 eV/Å. Atoms tagged 0 stayed where the potentials put them, and those tagged 2 moved as one body. The undoped stacks' and crystalline oxides' values were calculated beforehand in our DFT code, with the same PAW files. A threshold shift is the vacuum step of a blank, which is the same stack with a layer of HfO₂, less this stack's. The learned potential is poor for open 4f shells, so it melted Y in place of Dy, and only the DFT relaxation tells the two apart. There Dy is trivalent, with its 4f electrons held in the core, so their levels are left out of the gap.", "check_against_measurements": "This method missed its check: for six elements, differences between mean shifts were 0.32 V off, where 0.25 was allowed and predicting no change gives 0.44. That supports a large change's direction, and not its size. The other quantities are unchecked. Measured with Al alone, in other stacks: +40 mV for each 10¹⁴/cm² (Suarez-Segovia et al., IEEE Electron Device Letters), and +0.12 V for 0.56 nm of its oxide (Zheng et al., IEEE Transactions on Electron Devices, 2022). Measured with Dy alone, in other stacks: about −0.25 V from a 1 nm cap, of which an unknown share reached the interface (Van Elshocht et al., Journal of Vacuum Science and Technology B 27, 209, 2009).", "limits": "There is no silicon channel, gate metal or fixed charge, and the layer was put at the interface by hand. The potentials have no explicit long-range electrostatics. PET-MAD's energies favour large dipoles more than r²SCAN's do, so it probably exaggerates differences between layers. The slab's free faces can set its gap. The melt's height is fixed by an assumed volume for each oxide, which the added thickness mostly repeats.", "note": "This is one small glass. Its step scatters from glass to glass by 0.6 to 1.2 V, depending on the layer, so only the mean of many is a prediction. A state's shares are as our DFT code divides it among the atoms, and another division would give other shares.", "caution": "Some of these results are doubtful; see the notes after them.", "zero_of_the_shifts": "The blank only adds HfO₂ to HfO₂, which should shift nothing, yet its vacuum step lies 0.26 ± 0.05 V from that of the stack with no layer, for an unknown cause. So the zero of these shifts is unsure by about that much, and those from the blank were mostly more negative than the measured ones. This layer's mean shift is negative from the blank and positive from the stack with no layer, so the calculation doesn't show which way it moves a threshold.", "threshold_shift_of_all_cells_V": {"mean": -0.203, "standard_error": 0.077, "cells": 127, "mean_from_the_stack_with_no_layer": 0.067}, "r2SCAN": {"vacuum_step_hafnia_less_silica_eV": -1.085, "slab_gap_eV": 4.172, "highest_filled_state_shares": {"O": 0.95, "Si": 0.0, "Hf": 0.04, "Al": 0.01, "Dy": 0.0}, "lowest_empty_state_shares": {"O": 0.52, "Si": 0.02, "Hf": 0.1, "Al": 0.01, "Dy": 0.35}, "threshold_shift_V": 0.538, "largest_force_left_eV_per_angstrom": 0.089, "dopants": {"Al": {"effective_coordination_number": 4.4, "oxygen_bond_angstrom": 1.817, "share_of_its_oxygens_on_Si": 0.2, "share_of_its_oxygens_on_Hf": 0.73}, "Dy": {"effective_coordination_number": 5.3, "oxygen_bond_angstrom": 2.277, "share_of_its_oxygens_on_Si": 0.33, "share_of_its_oxygens_on_Hf": 0.76}}, "Si_O_Si_bridges": 42, "oxygens_on_one_Si": 12, "O_O_bonds": 0}, "structure_from_the_learned_potentials": {"cell_angstrom": [10.5, 10.5, 29.0], "elements": "O O Si Si O O O O O Si O O O Si Si Si O O Si O Si O O Si O Si O Si O O O O O O O Si Si O Si O Si Si Si O O O Si Si O Si O O O O Si O O Si O O O O O O Si O O O O O Si O Hf O O O O Hf Hf Hf O O O O O Hf O Hf O Hf O O O O Hf Hf O O Hf O O O Hf Hf Hf O O O O Hf O O Hf O O Hf Hf O O O O O O O O Hf O Hf O O O O Hf O O O Hf Hf O Hf O O Hf O Al Al O O O Al Dy O Dy O Dy O Al O O O O Dy O O", "tags": "01011100010100111110101100111011011000000010000101000001101110110101001122121222111121212111222212121112122211222112112212211112111212212221121211111111111111111111", "positions_angstrom": [[4.548, 9.423, 6.432], [9.886, 3.603, 9.401], [1.286, 8.733, 9.042], [0.535, 2.53, 9.843], [8.594, 5.723, 12.925], [3.843, 1.791, 11.112], [8.358, 1.677, 8.603], [8.595, 7.397, 7.896], [8.01, 4.345, 7.708], [4.272, 5.593, 10.287], [7.079, 8.586, 5.943], [10.479, 1.817, 11.191], [4.397, 6.359, 8.819], [4.321, 5.8, 7.323], [3.94, 7.319, 12.686], [3.029, 1.856, 12.504], [9.034, 8.647, 10.305], [4.174, 5.21, 15.701], [9.195, 5.0, 11.587], [0.946, 1.65, 8.585], [9.352, 7.316, 9.392], [2.76, 8.645, 8.354], [5.971, 1.573, 9.825], [8.963, 1.894, 11.828], [8.089, 6.135, 5.717], [7.242, 4.876, 6.363], [3.44, 8.607, 11.852], [4.57, 2.423, 9.835], [1.797, 3.908, 15.182], [6.336, 0.711, 5.461], [1.167, 8.436, 12.914], [2.751, 5.581, 10.858], [6.229, 2.314, 7.5], [6.762, 5.455, 15.095], [8.496, 3.466, 11.611], [0.662, 1.818, 6.974], [0.393, 9.435, 6.367], [3.767, 2.085, 8.434], [6.037, 2.273, 5.902], [2.039, 2.406, 6.398], [8.977, 3.139, 8.172], [6.831, 1.205, 8.501], [2.006, 9.402, 11.964], [0.237, 0.528, 6.068], [6.647, 10.227, 7.88], [4.456, 2.57, 5.762], [3.451, 2.866, 7.017], [8.41, 9.472, 11.582], [1.895, 8.942, 5.925], [1.798, 4.385, 11.408], [9.952, 2.892, 6.889], [6.951, 3.549, 5.391], [3.434, 4.455, 7.299], [9.718, 8.455, 5.774], [8.378, 7.651, 6.309], [4.807, 4.053, 10.089], [1.815, 3.441, 10.089], [3.227, 8.516, 6.78], [8.238, 0.565, 11.185], [0.314, 4.904, 11.773], [2.189, 0.439, 12.534], [3.613, 6.975, 6.452], [3.969, 1.951, 13.8], [4.958, 6.432, 11.606], [6.135, 9.835, 6.382], [8.883, 6.001, 10.295], [0.512, 7.299, 9.218], [9.367, 9.437, 12.968], [0.296, 9.447, 7.98], [5.799, 5.492, 6.757], [5.66, 4.864, 16.16], [1.422, 9.517, 10.444], [1.552, 0.114, 22.079], [5.386, 8.869, 21.6], [0.059, 9.304, 15.234], [0.183, 0.118, 23.552], [1.306, 7.116, 19.849], [9.389, 1.864, 23.18], [1.551, 7.115, 22.078], [9.389, 8.863, 23.182], [5.521, 0.644, 15.758], [4.007, 9.264, 18.157], [9.023, 8.735, 17.742], [0.239, 6.46, 14.813], [5.432, 7.118, 23.558], [1.104, 10.343, 16.545], [8.243, 0.114, 23.608], [4.888, 5.265, 19.568], [2.664, 1.864, 21.796], [0.281, 5.204, 19.427], [9.274, 3.928, 19.392], [3.138, 2.341, 17.557], [0.184, 7.117, 23.553], [8.243, 3.615, 23.607], [4.136, 8.863, 23.183], [6.8, 7.115, 22.084], [0.354, 1.26, 15.075], [0.136, 5.37, 21.595], [0.35, 3.018, 16.113], [7.912, 1.865, 21.796], [3.053, 5.493, 18.437], [9.039, 3.561, 15.485], [8.85, 5.655, 15.312], [1.551, 3.615, 22.079], [2.726, 7.597, 18.408], [8.243, 7.114, 23.609], [5.432, 0.116, 23.557], [7.912, 5.366, 21.795], [2.267, 3.316, 12.533], [2.341, 5.843, 15.174], [7.914, 8.864, 21.796], [5.432, 3.616, 23.558], [4.136, 5.364, 23.184], [8.792, 1.578, 13.427], [9.508, 0.041, 19.743], [4.136, 1.863, 23.185], [5.729, 8.702, 19.127], [4.28, 7.284, 19.652], [0.137, 8.869, 21.596], [5.386, 5.369, 21.601], [9.348, 6.671, 19.58], [0.183, 3.616, 23.551], [2.991, 3.615, 23.607], [8.249, 0.002, 15.536], [5.952, 0.049, 19.797], [0.1, 1.608, 19.563], [0.38, 1.502, 17.558], [6.801, 0.114, 22.085], [2.913, 0.126, 15.866], [1.409, 3.503, 19.954], [5.745, 3.211, 16.059], [2.991, 0.114, 23.607], [7.84, 5.384, 18.998], [0.136, 1.869, 21.594], [2.665, 8.865, 21.792], [8.698, 5.694, 17.199], [9.388, 5.364, 23.181], [6.8, 3.615, 22.084], [5.385, 1.87, 21.6], [4.033, 1.911, 15.771], [1.169, 9.017, 18.096], [2.99, 7.114, 23.606], [10.081, 8.63, 19.348], [2.664, 5.365, 21.794], [10.358, 8.063, 14.012], [9.617, 0.166, 14.335], [7.064, 8.745, 12.008], [3.979, 3.476, 19.647], [4.889, 7.847, 13.921], [8.026, 8.887, 16.352], [7.324, 1.906, 15.168], [2.792, 7.493, 16.359], [4.547, 9.074, 15.924], [8.332, 7.717, 14.93], [4.056, 1.313, 19.713], [5.96, 5.331, 17.719], [2.572, 3.77, 18.485], [6.728, 6.956, 19.868], [6.601, 4.068, 19.93], [0.935, 4.322, 17.648], [1.766, 0.564, 19.936], [6.853, 7.084, 13.236], [6.394, 8.632, 17.104], [2.877, 6.314, 13.363]]}, "structure_after_r2SCAN": {"cell_angstrom": [10.5, 10.5, 29.0], "elements": "O O Si Si O O O O O Si O O O Si Si Si O O Si O Si O O Si O Si O Si O O O O O O O Si Si O Si O Si Si Si O O O Si Si O Si O O O O Si O O Si O O O O O O Si O O O O O Si O Hf O O O O Hf Hf Hf O O O O O Hf O Hf O Hf O O O O Hf Hf O O Hf O O O Hf Hf Hf O O O O Hf O O Hf O O Hf Hf O O O O O O O O Hf O Hf O O O O Hf O O O Hf Hf O Hf O O Hf O Al Al O O O Al Dy O Dy O Dy O Al O O O O Dy O O", "tags": "01011100010100111110101100111011011000000010000101000001101110110101001122121222111121212111222212121112122211222112112212211112111212212221121211111111111111111111", "positions_angstrom": [[4.548, 9.423, 6.432], [9.916, 3.643, 9.359], [1.286, 8.733, 9.042], [0.597, 2.604, 9.795], [8.755, 5.774, 12.859], [3.745, 1.735, 10.982], [8.358, 1.677, 8.603], [8.595, 7.397, 7.896], [8.01, 4.345, 7.708], [4.349, 5.595, 10.286], [7.079, 8.586, 5.943], [10.575, 1.918, 11.162], [4.397, 6.359, 8.819], [4.321, 5.8, 7.323], [4.096, 7.382, 12.626], [3.041, 1.819, 12.422], [9.061, 8.721, 10.226], [4.486, 5.442, 15.644], [9.276, 5.046, 11.506], [0.946, 1.65, 8.585], [9.36, 7.361, 9.371], [2.76, 8.645, 8.354], [5.978, 1.574, 9.824], [9.044, 1.993, 11.744], [8.089, 6.135, 5.717], [7.242, 4.876, 6.363], [3.53, 8.624, 11.767], [4.58, 2.418, 9.813], [2.418, 3.826, 15.057], [6.336, 0.711, 5.461], [1.246, 8.314, 12.763], [2.852, 5.592, 10.91], [6.229, 2.314, 7.5], [7.036, 5.689, 14.946], [8.537, 3.545, 11.518], [0.662, 1.818, 6.974], [0.393, 9.435, 6.367], [3.767, 2.085, 8.434], [6.037, 2.273, 5.902], [2.039, 2.406, 6.398], [8.977, 3.139, 8.172], [6.831, 1.205, 8.501], [2.07, 9.37, 11.904], [0.237, 0.528, 6.068], [6.647, 10.227, 7.88], [4.456, 2.57, 5.762], [3.451, 2.866, 7.017], [8.546, 9.613, 11.511], [1.895, 8.942, 5.925], [1.861, 4.392, 11.349], [9.952, 2.892, 6.889], [6.951, 3.549, 5.391], [3.434, 4.455, 7.299], [9.718, 8.455, 5.774], [8.378, 7.651, 6.309], [4.854, 4.041, 10.091], [1.87, 3.541, 9.97], [3.227, 8.516, 6.78], [8.32, 0.688, 11.08], [0.385, 4.942, 11.681], [2.229, 0.386, 12.541], [3.613, 6.975, 6.452], [4.129, 1.988, 13.575], [5.092, 6.468, 11.54], [6.135, 9.835, 6.382], [8.878, 6.054, 10.261], [0.512, 7.299, 9.218], [9.605, 9.633, 12.786], [0.296, 9.447, 7.98], [5.799, 5.492, 6.757], [5.976, 5.065, 16.014], [1.451, 9.551, 10.41], [1.984, 0.364, 21.798], [5.819, 9.118, 21.319], [0.361, 9.444, 15.044], [0.616, 0.367, 23.271], [1.704, 7.384, 19.617], [9.821, 2.113, 22.898], [1.983, 7.364, 21.797], [9.821, 9.112, 22.901], [5.782, 0.879, 15.531], [4.383, 9.523, 17.92], [9.303, 8.903, 17.576], [0.52, 6.48, 14.758], [5.864, 7.367, 23.277], [1.398, 10.532, 16.313], [8.676, 0.363, 23.326], [5.266, 5.505, 19.337], [3.096, 2.114, 21.514], [0.733, 5.466, 19.131], [9.751, 4.135, 19.117], [3.532, 2.529, 17.401], [0.616, 7.366, 23.272], [8.676, 3.864, 23.325], [4.568, 9.112, 22.902], [7.232, 7.364, 21.803], [0.601, 1.416, 14.834], [0.569, 5.619, 21.314], [0.752, 3.163, 15.847], [8.344, 2.114, 21.515], [3.375, 5.75, 18.264], [9.4, 3.7, 15.306], [9.128, 5.719, 15.13], [1.984, 3.864, 21.797], [3.111, 7.881, 18.197], [8.675, 7.363, 23.328], [5.864, 0.366, 23.276], [8.345, 5.615, 21.514], [2.233, 3.26, 12.442], [2.612, 5.914, 15.204], [8.346, 9.113, 21.515], [5.864, 3.866, 23.277], [4.568, 5.613, 22.903], [8.928, 1.7, 13.336], [9.885, 0.298, 19.472], [4.569, 2.112, 22.904], [6.129, 8.938, 18.857], [4.694, 7.524, 19.395], [0.569, 9.118, 21.314], [5.818, 5.618, 21.32], [9.781, 6.876, 19.35], [0.616, 3.865, 23.27], [3.423, 3.864, 23.325], [8.553, 0.11, 15.396], [6.363, 0.286, 19.497], [0.456, 1.876, 19.308], [0.773, 1.75, 17.305], [7.233, 0.363, 21.804], [3.19, 0.365, 15.679], [1.816, 3.746, 19.653], [6.035, 3.425, 15.838], [3.424, 0.363, 23.326], [8.256, 5.593, 18.828], [0.569, 2.118, 21.312], [3.097, 9.114, 21.511], [9.002, 5.873, 17.008], [9.82, 5.614, 22.899], [7.232, 3.864, 21.803], [5.817, 2.119, 21.319], [4.277, 2.182, 15.532], [1.501, 9.256, 17.877], [3.423, 7.363, 23.324], [10.444, 8.867, 19.133], [3.096, 5.614, 21.513], [10.525, 8.102, 13.972], [9.872, 0.292, 14.147], [7.215, 8.926, 12.03], [4.382, 3.728, 19.411], [5.098, 7.967, 13.783], [8.353, 8.996, 16.152], [7.637, 2.025, 15.136], [3.089, 7.699, 16.179], [4.84, 9.325, 15.682], [8.724, 7.849, 14.702], [4.435, 1.551, 19.434], [6.334, 5.517, 17.546], [2.987, 4.003, 18.243], [7.153, 7.215, 19.609], [7.013, 4.264, 19.698], [1.369, 4.631, 17.275], [2.145, 0.819, 19.67], [7.032, 7.168, 13.105], [6.698, 8.777, 16.802], [3.095, 6.378, 13.385]]}, "notes_on_the_results": {"known_limit": "Where our DFT code holds a lanthanide's 4f shell in the core, it uses pslibrary's PAW files with an added f projector. That projector was set by agreement with VASP, so a repeat in VASP isn't wholly independent. "}, "run_times": ["melt and quench of 2 cells with the learned potential PET-MAD, 64 runs (164 atoms): 2,225 to 6,183 s each on 4 vCPUs (AMD EPYC, Intel Xeon).", "r²SCAN relaxation in our DFT code, 128 runs (164 atoms): 113 to 864 s each on 16 vCPUs (AMD EPYC, Intel Xeon).", "HSE06 single point in our DFT code, 4 runs (164 atoms): 510 to 821 s each on 16 vCPUs (AMD EPYC, Intel Xeon)."]}